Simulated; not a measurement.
{"formula": "CsHgNpTe3", "space_group": "Cmcm", "property": "magnetic ordering temperature, exchange couplings and magnons", "method": {"name": "r²SCAN+rVV10 fit to collinear orders' energies, with a classical Monte Carlo", "program": "The DFT code and UppASD 6.0.2", "known_error": "Our tests had too few crystals with such spins to give its error."}, "notes": ["These values belong to the calculated collinear order, which may well not be the real one, and another order would have others.", "The couplings are from the energies of collinear orders, with the relaxed crystal held. 12 runs were made, in cells of up to 24 atoms. The k-meshes have 20 to 40 points.", "The Curie–Weiss temperature is much rougher than an ordering temperature, and can have the wrong sign where couplings compete.", "With the same couplings, quantum spins S would have mean-field and Curie–Weiss temperatures (S + 1)/S times as large as these classical ones.", "The remaining notes are on the crystal's structure and ground state.", "A partly filled 5f shell has several states in r²SCAN, and a calculation can end in one that is up to 0.1 eV per atom above the lowest, with another gap and another ranking of the magnetic orders.", "The ground state's moments on neptunium are the spins alone, without the orbital moments that spin–orbit coupling brings. The real moments on neptunium, and their order, may be quite different, or they may vanish.", "The ground state's two gaps alone don't show whether spin–orbit coupling has inverted the bands.", "With moments on an open 5f shell, the gap in r²SCAN+rVV10 was typically one to two thirds of HSE06's in our tests, both without spin–orbit coupling, which may narrow them.", "With spin–orbit coupling a gap in r²SCAN+rVV10 is usually too narrow, unless the bands are inverted, so it needn't be nearer the real one than the gap without.", "r²SCAN+rVV10 can choose the wrong magnetic order, or give one to a crystal that really has none."], "caution": "Some of these results are doubtful; see the notes after them.", "values": {"curie_temperature_K": null}, "structure": {"cell": {"a": 4.578, "b": 16.619, "c": 11.929}, "sites": [["Cs", "4c", 0, 0.251, 0.25], ["Hg", "4c", 0, 0.5441, 0.25], ["Np", "4a", 0, 0, 0], ["Te", "4c", 0, 0.9344, 0.25], ["Te", "8f", 0, 0.3715, 0.5476]], "relaxed_in": "r²SCAN+rVV10", "starting_structure": "a calculated one from the Open Quantum Materials Database"}, "ground_state": {"method": "r²SCAN+rVV10", "program": "dft", "energy_above_hull_meV_per_atom": 0, "magnetic_order": "ferromagnetic", "kind_of_order_is_decided_in_this_method": false}, "notes_on_the_results": {"notes": ["Because of the f moments of Np, none of the figures below is given as a value.", "They are fitted to E = −Σ J e·e over pairs of unit vectors, so a positive J favours parallel spins. There are 4 couplings, out to 8.6 Å, which take in those of longer bonds. Of the couplings, 1 is too small to tell from none, and taken as none. The model lacks a coupling between spins two steps apart along a row of neighbours, at 9.2 Å, which no order in a merely doubled cell can show. The fit misses the energies by 0.07 meV per spin, where those energies span 6.8 meV per spin. So large a misfit could hide weak couplings that matter, so the results are rough. The spins are Np 4.0 μB, by the orders' net moments. Spin–orbit coupling is left out, and the functional describes the f moments of Np badly, so what follows may be far from the truth.", "The chief couplings in meV, each with the first atom's number of such neighbours: Np–Np +1.67 (2 at 4.58 Å), +1.69 (2 at 5.96 Å), −0.06 (4 at 7.52 Å).", "All of one atom's couplings add up to: Np +6.48 meV.", "In the model this order is stable against every small turn, so no spiral, canting or other order lies lower. But the coupling that the model lacks, two steps along a row, can turn such an order into a spiral, and usually lowers the ordering temperature. So a spiral isn't ruled out for the crystal.", "In a classical Monte Carlo (UppASD) it orders at 10 K, against 25 K in mean field. In one direction its order has next to no stiffness, since its layers or chains are hardly coupled or since couplings cancel, and a lone layer or chain of such spins never quite orders. So the Monte Carlo's figure is only an estimate: the temperature at which the order spreads across the finite sample that was simulated, or across one of its layers. Whether and where the real crystal orders would depend on its anisotropy and on quantum fluctuations, which are left out. The Curie–Weiss temperature is +25 K for these classical spins.", "Magnons, by UppASD's linear spin-wave theory without anisotropy: their band is 6.7 meV wide, and some spins twist almost freely, at least in one direction, so no stiffness is given for the long waves.", "The remaining notes are on the crystal's structure and ground state.", "The magnetic order is undecided, since the lowest states are too close to rank with confidence.", "The gap depends on the order: in r²SCAN+rVV10 and on the same k-points, another state, with opposed spins and no net moment, has a gap that is 0.07 eV wider."]}, "run_times": {"this_property": ["r²SCAN+rVV10 single point, 11 runs (spin-polarised): from 2.2 min (24 atoms, 20 k-points) to 5.4 min (24 atoms, 24 k-points) on 16 vCPUs, summing to 40 min.", "r²SCAN+rVV10 single point (12 atoms, 40 k-points, spin-polarised): 6.2 min on 4 vCPUs (Intel Xeon).", "UppASD, classical Heisenberg Monte Carlo temperature scan with the model's ground state and spin waves (2 spins and 8 couplings per cell, supercells of some thousands of spins): 18 s on 16 vCPUs (Intel Xeon).", "Together these used 11 vCPU-hours."]}}